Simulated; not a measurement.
{"formula": "C13H13ClCuN2O3", "space_group": "P-1", "property": "electric field gradients and quadrupole couplings", "method": {"name": "r²SCAN+rVV10", "program": "dft", "known_error": "In our tests on 74 crystals, none a known magnet or with a U, 83 quadrupole couplings lay typically 10% from the measured ones, but small ones can be far off, and in four salts with nearly degenerate d orbitals Fe's Mössbauer splittings were mostly 1.6 to 3 times too large."}, "notes": ["The gradients are for atoms at rest. Vzz is the tensor's principal value of largest size. A coupling is the size of eQVzz/h, for the isotope's tabulated quadrupole moment Q (Stone, IAEA, INDC(NDS)-0833, 2021). A site's number counts its element's sites in the structure's order.", "The gradients are those of the magnetic state, whose order, uneven filling of the orbitals or slight distortion can give a site a gradient or an asymmetry that the structure's symmetry forbids. Where it makes a site's atoms differ, the largest is given. An NQR line leaves out the hyperfine field of that order, which would split it.", "Our tests had no ²H, and no ¹⁴N in a molecule. Where water or a CH₃, NH₃ or NH₄ group turns, a measured coupling is an average, and can be far smaller.", "The remaining notes are on the crystal's structure and ground state.", "r²SCAN binds monovalent Cu in oxides too weakly against divalent Cu and the metal, by about 0.1 eV for each Cu atom in our test against measurement. So it makes Cu₂O unstable against CuO and Cu, though the real one is stable. r²SCAN binds monovalent Cu in halides too weakly against divalent Cu and the metal, by 0.3 to 0.5 eV for each Cu atom in our tests against measurement. So it makes the real CuCl, CuBr and CuI unstable, and halides with less Cu too stable.", "Without a U, the gap in r²SCAN+rVV10 of a compound with moments on an open d shell can be several times too narrow.", "r²SCAN+rVV10 can choose the wrong magnetic order, or give one to a crystal that really has none."], "caution": "Some of these results are doubtful; see the notes after them.", "values": {"sites": {"N1": {"Vzz_1e21_V_per_m2": -5.91, "asymmetry": 0.16, "isotope": "14N", "quadrupole_coupling_size_MHz": 2.92, "highest_NQR_line_MHz": 2.31}, "N2": {"Vzz_1e21_V_per_m2": -6.78, "asymmetry": 0.09, "isotope": "14N", "quadrupole_coupling_size_MHz": 3.35, "highest_NQR_line_MHz": 2.59}, "H1": {"Vzz_1e21_V_per_m2": 2.85, "asymmetry": 0.04, "isotope": "2H", "quadrupole_coupling_size_MHz": 0.197, "highest_NQR_line_MHz": 0.149}, "H2": {"Vzz_1e21_V_per_m2": 2.83, "asymmetry": 0.06, "isotope": "2H", "quadrupole_coupling_size_MHz": 0.196, "highest_NQR_line_MHz": 0.15}, "H3": {"Vzz_1e21_V_per_m2": 2.8, "asymmetry": 0.06, "isotope": "2H", "quadrupole_coupling_size_MHz": 0.193, "highest_NQR_line_MHz": 0.148}, "H4": {"Vzz_1e21_V_per_m2": 2.69, "asymmetry": 0.09, "isotope": "2H", "quadrupole_coupling_size_MHz": 0.186, "highest_NQR_line_MHz": 0.144}, "H5": {"Vzz_1e21_V_per_m2": 2.4, "asymmetry": 0.09, "isotope": "2H", "quadrupole_coupling_size_MHz": 0.166, "highest_NQR_line_MHz": 0.128}, "H6": {"Vzz_1e21_V_per_m2": 2.67, "asymmetry": 0.09, "isotope": "2H", "quadrupole_coupling_size_MHz": 0.185, "highest_NQR_line_MHz": 0.143}, "H7": {"Vzz_1e21_V_per_m2": 2.63, "asymmetry": 0.09, "isotope": "2H", "quadrupole_coupling_size_MHz": 0.182, "highest_NQR_line_MHz": 0.141}, "H8": {"Vzz_1e21_V_per_m2": 2.82, "asymmetry": 0.07, "isotope": "2H", "quadrupole_coupling_size_MHz": 0.195, "highest_NQR_line_MHz": 0.15}, "H9": {"Vzz_1e21_V_per_m2": 2.68, "asymmetry": 0.07, "isotope": "2H", "quadrupole_coupling_size_MHz": 0.185, "highest_NQR_line_MHz": 0.142}, "H10": {"Vzz_1e21_V_per_m2": 2.89, "asymmetry": 0.06, "isotope": "2H", "quadrupole_coupling_size_MHz": 0.2, "highest_NQR_line_MHz": 0.153}, "H11": {"Vzz_1e21_V_per_m2": 2.69, "asymmetry": 0.07, "isotope": "2H", "quadrupole_coupling_size_MHz": 0.186, "highest_NQR_line_MHz": 0.143}, "H12": {"Vzz_1e21_V_per_m2": 2.91, "asymmetry": 0.06, "isotope": "2H", "quadrupole_coupling_size_MHz": 0.201, "highest_NQR_line_MHz": 0.153}, "H13": {"Vzz_1e21_V_per_m2": 2.88, "asymmetry": 0.07, "isotope": "2H", "quadrupole_coupling_size_MHz": 0.199, "highest_NQR_line_MHz": 0.153}, "Cu": {"Vzz_1e21_V_per_m2": -10.1, "asymmetry": 0.28, "Vzz_axis": "at 86° to its shortest bond (to O)", "isotope": "63Cu", "quadrupole_coupling_size_MHz": 53.8, "highest_NQR_line_MHz": 27.2}, "C1": {"Vzz_1e21_V_per_m2": 2.44, "asymmetry": 0.71}, "C2": {"Vzz_1e21_V_per_m2": 3.25, "asymmetry": 0.42}, "C3": {"Vzz_1e21_V_per_m2": 3.17, "asymmetry": 0.39}, "C4": {"Vzz_1e21_V_per_m2": 2.7, "asymmetry": 0.29}, "C5": {"Vzz_1e21_V_per_m2": 3.66, "asymmetry": 0.78}, "C6": {"Vzz_1e21_V_per_m2": 3.55, "asymmetry": 0.14}, "C7": {"Vzz_1e21_V_per_m2": 3.45, "asymmetry": 0.12}, "C8": {"Vzz_1e21_V_per_m2": -2.88, "asymmetry": 0.73}, "C9": {"Vzz_1e21_V_per_m2": 3.23, "asymmetry": 0.14}, "C10": {"Vzz_1e21_V_per_m2": 3.45, "asymmetry": 0.16}, "C11": {"Vzz_1e21_V_per_m2": 3.41, "asymmetry": 0.15}, "C12": {"Vzz_1e21_V_per_m2": 3.38, "asymmetry": 0.13}, "C13": {"Vzz_1e21_V_per_m2": 2.93, "asymmetry": 0.31}, "O1": {"Vzz_1e21_V_per_m2": 10.7, "asymmetry": 0.86, "isotope": "17O", "quadrupole_coupling_size_MHz": 6.62, "highest_NQR_line_MHz": 1.79}, "O2": {"Vzz_1e21_V_per_m2": -14.4, "asymmetry": 0.18, "isotope": "17O", "quadrupole_coupling_size_MHz": 8.88, "highest_NQR_line_MHz": 2.65}, "O3": {"Vzz_1e21_V_per_m2": 10.3, "asymmetry": 0.66, "isotope": "17O", "quadrupole_coupling_size_MHz": 6.36, "highest_NQR_line_MHz": 1.78}, "Cl": {"Vzz_1e21_V_per_m2": 10.2, "asymmetry": 0.61, "isotope": "35Cl", "quadrupole_coupling_size_MHz": 20.1, "highest_NQR_line_MHz": 10.6}}}, "structure": {"cell": {"a": 7.443, "b": 9.016, "c": 11.073, "alpha": 90.14, "beta": 104.7, "gamma": 114.74}, "sites": [["N", "2i", 0.1365, 0.0405, 0.2184], ["N", "2i", 0.2308, 0.6393, 0.4925], ["H", "2i", 0.003, 0.3623, -0.0018], ["H", "2i", 0.1762, 0.4811, 0.8365], ["H", "2i", 0.1289, 0.5561, 0.3005], ["H", "2i", 0.156, 0.4093, 0.403], ["H", "2i", 0.184, 0.8257, 0.5638], ["H", "2i", 0.2538, 0.4824, 0.6269], ["H", "2i", 0.3041, 0.6835, 0.6884], ["H", "2i", 0.3243, 0.9201, 0.26], ["H", "2i", 0.3787, 0.5736, 0.3803], ["H", "2i", 0.4446, 0.4059, 0.7987], ["H", "2i", 0.4904, 0.6525, 0.6299], ["H", "2i", 0.5126, 0.0457, 0.1033], ["H", "2i", 0.4471, 0.7777, 0.0683], ["Cu", "2i", 0.0237, 0.0537, 0.6593], ["C", "2i", 0.0822, 0.1452, 0.152], ["C", "2i", 0.0844, 0.827, 0.8112], ["C", "2i", 0.1204, 0.3305, 0.9823], ["C", "2i", 0.1752, 0.2208, 0.0574], ["C", "2i", 0.1673, 0.7563, 0.4772], ["C", "2i", 0.2165, 0.3947, 0.8913], ["C", "2i", 0.2222, 0.5382, 0.3868], ["C", "2i", 0.2876, 0.0044, 0.2006], ["C", "2i", 0.3335, 0.1809, 0.0374], ["C", "2i", 0.3257, 0.6134, 0.6175], ["C", "2i", 0.3701, 0.3534, 0.8708], ["C", "2i", 0.3879, 0.0724, 0.1127], ["C", "2i", 0.4298, 0.2502, 0.9435], ["O", "2i", 0.091, 0.7859, 0.3704], ["O", "2i", 0.1432, 0.7248, 0.8559], ["O", "2i", 0.1573, 0.9177, 0.7296], ["Cl", "2i", 0.2473, 0.1646, 0.5412]], "relaxed_in": "r²SCAN+rVV10", "starting_structure": "a measured one from the Crystallography Open Database"}, "ground_state": {"method": "r²SCAN+rVV10", "program": "dft", "energy_above_hull_meV_per_atom": 204, "magnetic_order": "ferromagnetic", "kind_of_order_is_decided_in_this_method": false}, "notes_on_the_results": {"notes": ["By Löwdin's projections, Cu's d orbitals hold 9.33 electrons, and dxy + dx²−y² − (dxz + dyz)/2 − dz² is −0.56, with z along the axis of Vzz. These counts move charge from anions to cations, so they compare only between sites with like neighbours, and to about 0.03 electron. A positive imbalance makes Vzz more positive, but uneven p orbitals, which aren't counted, often outweigh it.", "Where the asymmetry is near 1, Vzz's sign and axis say little.", "The remaining notes are on the crystal's structure and ground state.", "Its volume ends 7% smaller than in the measured structure from which it began. The calculation leaves out thermal and zero-point expansion.", "The magnetic order is undecided, since the lowest states are too close to rank with confidence."]}, "run_times": {"this_property": ["r²SCAN+rVV10 single point with electric field gradients (66 atoms, 60 k-points, spin-polarised): 2.1 min on 16 vCPUs (Intel Xeon).", "r²SCAN+rVV10 single point (66 atoms, 60 k-points, spin-polarised): 3.6 min on 16 vCPUs (Intel Xeon).", "Together these used 92 vCPU-minutes."]}}